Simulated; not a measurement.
{"formula": "Sr2Ag5Zn5", "space_group": "Pmmm", "property": "optical response and colour of a metal", "method": {"name": "r²SCAN", "program": "dft", "known_error": "In our tests on 21 metals, its reflectance near 633 nm missed the measured one by 4 percentage points in the median, but by 19 to 28 in copper, TiN and AuAl₂, and in an earlier test by 38 in VN."}, "notes": ["The spectrum is that of independent particles, without local fields or spin–orbit coupling. The free electrons' damping isn't calculated, but taken as 0.1 eV. The transitions between bands are smeared by 0.1 eV, and their lifetimes, which would smooth peaks and dips, are left out.", "A reflectance is a flat surface's at normal incidence, and the colour is that of its mirror reflection in daylight. They and ε are means over polarisations. The film is free-standing and has that mean ε, and the sunlight is AM1.5G. The sphere is far smaller than the wavelength, and a value for a range is a mean over photon energy.", "r²SCAN puts the filled d bands of Ag too high, so any transitions from them begin too low, in a true metal by some tenths of an eV.", "The lowest plasmon is taken as the first energy at which ε₁ rises through zero with an ε₂ under 2, or under 5 if that zero is sharp. The strongest peak of energy loss can lie far higher. Over 8 eV ε₁ often grazes zero, so the plasmon can be many eV wide, and another zero could have counted. Its energy hasn't been tested against measurement."], "values": {"unscreened_plasma_energy_of_free_electrons_eV": 6.22, "least_unscreened_plasma_energy_over_polarisations_eV": 5.22, "polarisation_of_plasmon_and_onset": "along a", "lowest_plasmon_eV": 8.44, "interband_onset_eV": null, "reflectance_percent": {"450 nm": 66, "550 nm": 75, "633 nm": 77, "650 nm": 78}, "permittivity_at_633_nm": {"ε1": -15, "ε2": 9.7}, "interband_ε2": {"0.5 eV": 71, "0.75 eV": 44, "1 eV": 27, "1.25 eV": 16, "1.5 eV": 12, "2 eV": 8.7, "3 eV": 4.6, "5 eV": 4.9}, "plasmonic_quality_−ε1/ε2_at_633_nm": 1.5, "colour_CIELAB": {"L*": 89, "a*": -1, "b*": 7, "C*": 7}, "sunlight_absorbed_by_an_opaque_piece_percent": 21, "daylight_through_a_10_nm_film_percent": 39, "width_of_hyperbolic_range_eV": 0.0, "absorption_of_a_small_sphere_in_water_um2_per_um3": {"400 to 700 nm": 28, "700 to 1350 nm": 3.0}, "mean_interband_ε2_from_800_to_2500_nm": 30}, "structure": {"cell": {"a": 4.479, "b": 5.455, "c": 9.772}, "sites": [["Sr", "1a", 0, 0, 0], ["Sr", "1g", 0, 0.5, 0.5], ["Ag", "1d", 0.5, 0, 0.5], ["Ag", "2q", 0, 0, 0.3201], ["Ag", "2r", 0, 0.5, 0.1683], ["Zn", "1f", 0.5, 0.5, 0], ["Zn", "4v", 0.5, 0.2501, 0.2461]], "relaxed_in": "r²SCAN", "starting_structure": "a calculated one from the Alexandria database"}, "ground_state": {"method": "r²SCAN", "program": "dft", "energy_above_hull_meV_per_atom": 17, "magnetic_order": "none"}, "notes_on_the_results": {"notes": ["The free electrons' plasma energy is 6.22 eV (7.2 along a, 6.1 along b and 5.2 along c). The plasmon is given for light polarised along a, where the crystal conducts best. That polarisation's ε₁ first rises through zero at 4.20 eV, but with an ε₂ of 2.9 that is too damped to count as a plasmon. With such a loss a zero counts only if its width is under a fifth of its energy, and this one's width is 1.19 eV. The lowest zero that is sharp, or has little loss, is the plasmon at 8.44 eV. By axis, the lowest plasmons are: none under 8 eV (a zero at 4.20 eV is too damped) along a, none under 8 eV along b and 7.42 eV (a zero at 4.38 eV is too damped) along c.", "Up to 8 eV, the mean ε₂ of the transitions between bands has a local peak of 5.0 at 4.8 eV. For light polarised along a, the ε₂ of the transitions between bands is already over 1 at 0.3 eV, the lowest energy that is looked at, so no onset is given. A clear window, in which it stays under 1 just above the plasmon, is looked for only where the plasmon lies under 5 eV.", "At 633 nm, depending on the polarisation, it reflects 83% along a, 77% along b and 73% along c, a contrast of 10 points.", "Between 0.5 and 5 eV, a small sphere of it in water absorbs with its most prominent peak at 3.56 eV, where its cross-section for each volume is 112 μm² per μm³ and ε is −3.2 + 2.5i for the polarisation that absorbs most. The sphere's plasmon needs ε₁ near −3.5 and a small ε₂.", "From 7.42 eV to 8 eV, the highest that is looked at, ε₁ is negative for one polarisation and positive for another, and that is the widest of several such stretches. But to count as hyperbolic it has to be larger in size than ε₂ in both, and no such range is 0.05 eV wide. Within that stretch it comes nearest at 7.68 eV, where ε is −0.46 + 1.6i along a, −0.05 + 2.0i along b and 0.12 + 2.0i along c."]}, "run_times": {"this_property": ["r²SCAN single point with independent-particle optics (12 atoms, 252 k-points, 126-point k-mesh for the optics, 169 bands, k·p interpolation between the k-points): 3.0 min on 4 vCPUs (AMD EPYC)."]}}